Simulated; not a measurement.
{"formula": "MoBr3", "space_group": "P6_3/mcm", "property": "Bader charges", "method": {"name": "r²SCAN+U+rVV10 (U = 2.7 eV on Mo), with Bader's analysis of the density", "program": "our DFT code", "known_error": "In our tests on over 100 crystals, our DFT code's and VASP's mean charges of an element differed by 0.01 e in the median, and by about 0.3 e at most, in perchlorates, where our DFT code's match a calculation with all the electrons."}, "notes": ["A Bader charge is not an oxidation state: in a salt it's usually smaller, and in an alloy it also counts how the atoms share the space.", "Our own script averages the atoms' charges, and gives any maximum of the density on a bond between two like atoms of a non-metal or metalloid to those atoms.", "The remaining notes are on the crystal's structure and ground state.", "A real form can lie above another if it is made at high pressure or temperature. DFT can also misrank two forms, as r²SCAN puts rutile above anatase, and hcp Co above bcc.", "r²SCAN+U+rVV10 can choose the wrong magnetic order, or give one to a crystal that really has none."], "caution": "The crystal's structure or ground state is in some doubt; see the notes after the results.", "structure": {"cell": {"a": 6.558, "c": 6.422}, "sites": [["Mo", "2b", 0, 0, 0], ["Br", "6g", 0.3158, 0, 0.25]], "relaxed_in": "r²SCAN+U+rVV10 (U = 2.7 eV on Mo)", "starting_structure": "a measured one from the Crystallography Open Database"}, "values": {"mean_charges_e": {"Mo": 1.51, "Br": -0.5}, "mean_basin_volumes_Å3": {"Mo": 15.0, "Br": 34.7}}, "ground_state": {"method": "r²SCAN+U+rVV10", "program": "our DFT code", "energy_above_hull_meV_per_atom": 31, "magnetic_order": "antiferromagnetic"}, "notes_on_the_results": {"notes": ["The remaining notes are on the crystal's structure and ground state.", "The crystal's relaxation began in space group Pmmn with 16 atoms in the primitive cell, and ended within 0.03 Å of the higher symmetry of space group P6_3/mcm.", "The crystal lies 31 meV per atom above another structure of this formula, one built by analogy with a form of CrBr₃, in space group R-3.", "The gap in r²SCAN+U+rVV10 may be too narrow, but a U on Mo or W can also open a gap in a crystal that is really a metal.", "A U works against bonds between atoms of Mo or W, and favours moments in their place: in our tests with r²SCAN, it removed the pairs of MoO₂'s measured structure, and took the real La₂Mo₂O₇ from 9 to 67 meV per atom above the hull. Here such atoms have moments and lie near enough to bond, so those moments, the structure and any gap may be false, and the crystal may seem more stable than it is."]}, "run_times": {"this_property": ["Our DFT code, r²SCAN+U+rVV10 single point with Bader charges (16 atoms, 90 k-points, spin-polarised): 37 s on 16 vCPUs (AMD EPYC)."]}}